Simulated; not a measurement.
{"formula": "KPb2Cl5", "space_group": "P2_1/c", "property": "a calculation that gave no result", "of": "the electronic and static permittivities, Born charges and optical vibrations at Γ", "method": {"name": "the dielectric response, starting from the crystal as relaxed in r²SCAN0", "program": "our DFT code", "in_general": "Perturbation theory gives the electronic permittivity and Born charges, without dispersion corrections. Where it can't take the ground state's functional, the crystal is relaxed in another. Harmonic vibrations give the ions' part. Against measurements, r²SCAN's electronic permittivity was typically 5% off (HSE06's 2%), at worst 31% high or 66% low, and the top frequency 3%. Across 120 crystals, r²SCAN's static permittivity was typically 4% off below 20, and 21% above. Our DFT code gives the electrons' response and force constants. A repeat uses VASP. Our own scripts take slopes where VASP gives only forces or Berry phases, impose symmetry and sum rules, find the modes, and apply Gonze and Lee's formulas."}, "notes": ["Its times may leave out other runs that it had begun."], "structure": {"cell": {"a": 8.843, "b": 7.994, "c": 12.541, "beta": 90.06}, "sites": [["K", "4e", 0.0093, 0.0471, 0.3292], ["Pb", "4e", 0.244, 0.5652, 0.4947], ["Pb", "4e", 0.5096, -0.0021, 0.3257], ["Cl", "4e", 0.0406, 0.176, 0.0832], ["Cl", "4e", 0.2646, 0.6892, 0.72], ["Cl", "4e", 0.2672, 0.1519, 0.8118], ["Cl", "4e", 0.2777, 0.5407, 0.9984], ["Cl", "4e", 0.4579, 0.1646, 0.0997]], "relaxed_in": "r²SCAN0", "starting_structure": "a measured one from the Crystallography Open Database"}, "notes_on_the_results": {"notes": ["It was stopped before it finished."]}, "run_times": {"this_calculation": ["Our DFT code, r²SCAN0 DFPT Γ-point phonons with their ground state, unfinished (32 atoms, 8 k-points): 7.1 h on 16 vCPUs (AMD EPYC)."]}}